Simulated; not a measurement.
{"material": "amorphous SiO₂/largely crystalline HfO₂ with an oxide layer of 75% Dy and 25% Ge", "family": "dipole layers between amorphous silica and largely crystalline hafnia", "design": {"dopant": "Ge", "codopant": "Dy", "share": 75}, "added_cations_1e14_per_cm2": {"Dy": 5.44, "Ge": 1.81}, "method": "Learned potentials made this structure. NEP89 quenched the two films, and PET-MAD relaxed them, and then, with every mass set to 25 u, melted the middle of the stack at 5000 K, held it at 3200 K for 4.5 ps, cooled it to 1400 K in 9 ps and then to 100 K, and relaxed it. r²SCAN in our DFT code at 500 eV (PAW, Γ point, dipole correction) then relaxed it for up to 12 steps, towards 0.12 eV/Å. Atoms tagged 0 stayed where the potentials put them, and those tagged 2 moved as one body. The undoped stacks' and crystalline oxides' values were calculated beforehand in our DFT code, with the same PAW files. A threshold shift is the vacuum step of a blank, which is the same stack with a layer of HfO₂, less this stack's. The learned potential is poor for open 4f shells, so it melted Y in place of Dy, and only the DFT relaxation tells the two apart. There Dy is trivalent, with its 4f electrons held in the core, so their levels are left out of the gap.", "check_against_measurements": "This method missed its check: for six elements, differences between mean shifts were 0.32 V off, where 0.25 was allowed and predicting no change gives 0.44. That supports a large change's direction, and not its size. The other quantities are unchecked. Measured with Dy alone, in other stacks: about −0.25 V from a 1 nm cap, of which an unknown share reached the interface (Van Elshocht et al., Journal of Vacuum Science and Technology B 27, 209, 2009). No measured shift was compared for Ge.", "limits": "There is no silicon channel, gate metal or fixed charge, and the layer was put at the interface by hand. The potentials have no explicit long-range electrostatics. PET-MAD's energies favour large dipoles more than r²SCAN's do, so it probably exaggerates differences between layers. The slab's free faces can set its gap. The melt's height is fixed by an assumed volume for each oxide, which the added thickness mostly repeats.", "note": "This is one small glass. Its step scatters from glass to glass by 0.6 to 1.2 V, depending on the layer, so only the mean of many is a prediction. A state's shares are as our DFT code divides it among the atoms, and another division would give other shares.", "caution": "Some of these results are doubtful; see the notes after them.", "zero_of_the_shifts": "The blank only adds HfO₂ to HfO₂, which should shift nothing, yet its vacuum step lies 0.26 ± 0.05 V from that of the stack with no layer, for an unknown cause. So the zero of these shifts is unsure by about that much, and those from the blank were mostly more negative than the measured ones.", "threshold_shift_of_all_cells_V": {"mean": -0.312, "standard_error": 0.073, "cells": 125, "mean_from_the_stack_with_no_layer": -0.043}, "r2SCAN": {"vacuum_step_hafnia_less_silica_eV": -0.528, "slab_gap_eV": 4.336, "highest_filled_state_shares": {"Si": 0.01, "O": 0.95, "Hf": 0.02, "Ge": 0.0, "Dy": 0.02}, "lowest_empty_state_shares": {"Si": 0.14, "O": 0.64, "Hf": 0.07, "Ge": 0.08, "Dy": 0.07}, "threshold_shift_V": -1.256, "largest_force_left_eV_per_angstrom": 0.112, "dopants": {"Dy": {"effective_coordination_number": 4.74, "oxygen_bond_angstrom": 2.22, "share_of_its_oxygens_on_Si": 0.45, "share_of_its_oxygens_on_Hf": 0.35}, "Ge": {"effective_coordination_number": 4.15, "oxygen_bond_angstrom": 1.798, "share_of_its_oxygens_on_Si": 0.33, "share_of_its_oxygens_on_Hf": 0.56}}, "Si_O_Si_bridges": 43, "oxygens_on_one_Si": 10, "O_O_bonds": 0}, "structure_from_the_learned_potentials": {"cell_angstrom": [10.5, 10.5, 29.0], "elements": "Si Si Si O O Si O Si O O O O O Si O Si O Si O O O Si O O Si O O O O O Si Si Si O Si Si O Si O O O O Si O Si O O O O O Si Si O O O Si Si O O O Si O O Si O O O O O O O O O O Hf O Hf Hf Hf O O Hf O O O O O O Hf Hf O Hf Hf O O Hf Hf O O Hf Hf Hf O O O Hf O Hf O Hf Hf O O O O O Hf O O Hf O O O O O O O O O O Hf O O O O O Hf O O Hf O O O Hf Ge Dy O O O O Dy Dy O O Dy O Dy O O Ge O Dy O O O", "tags": "011111111000010101011101111100100011001111100111110000000001000010010111211122221121122112212122121221212111221211121122111121211211222121222221111111111111111111111", "positions_angstrom": [[6.223, 4.49, 6.436], [5.912, 4.264, 9.511], [8.375, 2.714, 10.572], [4.683, 4.826, 12.612], [9.393, 8.13, 12.752], [1.236, 5.596, 10.698], [0.95, 4.972, 9.224], [1.13, 0.255, 15.061], [8.068, 5.864, 12.577], [4.187, 0.811, 5.785], [7.568, 8.087, 5.887], [6.368, 3.982, 7.964], [7.666, 4.291, 5.688], [3.907, 8.671, 11.77], [9.73, 7.758, 7.368], [5.589, 0.422, 11.551], [4.166, 2.169, 7.979], [7.721, 1.514, 13.305], [9.373, 4.705, 7.622], [8.617, 2.248, 12.125], [4.69, 9.923, 12.447], [9.179, 9.233, 13.952], [4.89, 8.663, 6.24], [0.119, 10.012, 14.068], [9.514, 6.473, 12.831], [5.71, 5.885, 9.732], [10.152, 6.065, 14.285], [6.812, 10.168, 10.743], [3.679, 10.112, 8.079], [10.27, 10.38, 7.096], [7.418, 0.072, 9.274], [9.988, 9.17, 8.109], [6.169, 7.696, 6.696], [6.127, 0.39, 8.261], [5.167, 7.374, 9.31], [3.779, 3.884, 11.632], [9.416, 6.224, 5.338], [9.2, 7.764, 5.833], [9.708, 3.38, 9.987], [2.401, 4.718, 11.354], [2.436, 4.191, 14.429], [6.219, 1.467, 12.629], [2.232, 8.309, 9.515], [8.571, 9.499, 8.787], [10.389, 3.931, 8.635], [5.181, 8.04, 10.804], [8.137, 1.488, 9.547], [7.132, 3.758, 10.456], [3.616, 7.585, 8.787], [8.16, 10.465, 13.559], [9.216, 4.729, 5.992], [3.746, 9.859, 6.459], [6.428, 7.874, 8.319], [5.076, 3.48, 5.83], [2.205, 9.547, 5.918], [0.645, 10.102, 5.762], [0.906, 2.618, 6.093], [0.977, 9.071, 8.73], [0.717, 1.18, 5.29], [4.552, 3.706, 10.17], [3.995, 2.358, 6.359], [5.842, 6.102, 6.398], [2.51, 2.918, 5.967], [4.596, 0.791, 8.742], [4.639, 0.961, 10.333], [0.59, 2.769, 7.713], [10.373, 3.712, 5.416], [2.849, 9.263, 10.681], [10.183, 8.895, 5.067], [3.531, 7.506, 12.745], [3.492, 2.48, 12.335], [1.602, 7.108, 10.338], [9.768, 4.626, 22.111], [6.301, 0.439, 18.347], [8.106, 4.618, 18.479], [2.611, 6.106, 18.371], [1.019, 0.491, 22.404], [6.268, 8.399, 23.5], [2.764, 3.153, 23.503], [6.268, 9.873, 22.111], [4.72, 3.261, 19.57], [9.788, 2.135, 19.796], [6.267, 1.901, 21.918], [1.012, 0.762, 20.256], [2.599, 8.748, 18.106], [4.516, 1.856, 23.876], [1.017, 1.861, 23.876], [4.542, 0.796, 20.249], [6.326, 2.018, 19.707], [9.767, 3.155, 23.503], [2.769, 9.876, 22.117], [9.768, 7.342, 19.83], [6.264, 3.152, 23.502], [8.066, 5.969, 20.233], [1.018, 7.109, 23.876], [9.77, 8.404, 23.505], [4.486, 10.002, 18.488], [2.768, 1.903, 21.917], [4.589, 8.503, 19.801], [4.517, 0.489, 22.402], [4.515, 5.738, 22.396], [8.079, 9.847, 18.676], [6.27, 7.15, 21.914], [4.465, 6.023, 20.19], [8.013, 1.856, 23.874], [0.952, 10.019, 18.639], [2.703, 3.58, 18.143], [2.85, 2.2, 19.737], [8.018, 7.106, 23.869], [1.017, 5.743, 22.4], [6.344, 7.253, 19.782], [1.013, 4.303, 23.929], [9.626, 6.102, 18.193], [1.056, 3.232, 20.02], [2.73, 10.404, 14.818], [4.516, 4.298, 23.924], [0.992, 4.702, 18.518], [0.921, 5.992, 20.231], [9.773, 1.906, 21.919], [2.768, 8.402, 23.503], [1.072, 1.849, 15.051], [7.973, 3.256, 20.007], [8.8, 8.436, 15.312], [9.718, 0.682, 18.35], [8.016, 4.299, 23.925], [1.013, 8.551, 20.076], [9.77, 9.876, 22.116], [7.674, 4.835, 16.211], [0.783, 5.134, 16.539], [6.266, 4.623, 22.111], [2.747, 7.436, 19.82], [8.054, 8.528, 20.173], [4.519, 7.104, 23.869], [2.766, 7.153, 21.916], [9.778, 7.155, 21.917], [2.8, 0.739, 18.334], [8.016, 5.738, 22.398], [9.809, 8.668, 18.187], [2.764, 4.626, 22.114], [8.017, 0.488, 22.403], [4.52, 9.546, 23.928], [8.016, 9.548, 23.928], [1.02, 9.552, 23.933], [4.27, 4.943, 18.323], [2.839, 9.054, 16.163], [6.072, 6.42, 12.335], [9.807, 3.489, 18.218], [5.702, 6.904, 14.335], [8.025, 0.713, 20.26], [4.52, 9.333, 16.543], [6.473, 6.844, 16.274], [10.5, 7.208, 16.225], [4.581, 5.724, 16.504], [5.209, 2.99, 15.437], [3.435, 2.269, 14.42], [6.307, 5.722, 18.407], [3.597, 6.055, 14.494], [7.844, 2.393, 14.691], [6.917, 2.962, 17.723], [6.818, 3.272, 15.946], [1.063, 9.89, 16.482], [0.394, 4.004, 14.862], [0.01, 5.746, 11.74], [2.176, 7.584, 15.526], [6.738, 8.332, 18.03]]}, "structure_after_r2SCAN": {"cell_angstrom": [10.5, 10.5, 29.0], "elements": "Si Si Si O O Si O Si O O O O O Si O Si O Si O O O Si O O Si O O O O O Si Si Si O Si Si O Si O O O O Si O Si O O O O O Si Si O O O Si Si O O O Si O O Si O O O O O O O O O O Hf O Hf Hf Hf O O Hf O O O O O O Hf Hf O Hf Hf O O Hf Hf O O Hf Hf Hf O O O Hf O Hf O Hf Hf O O O O O Hf O O Hf O O O O O O O O O O Hf O O O O O Hf O O Hf O O O Hf Ge Dy O O O O Dy Dy O O Dy O Dy O O Ge O Dy O O O", "tags": "011111111000010101011101111100100011001111100111110000000001000010010111211122221121122112212122121221212111221211121122111121211211222121222221111111111111111111111", "positions_angstrom": [[6.223, 4.49, 6.436], [5.899, 4.262, 9.492], [8.366, 2.711, 10.517], [4.716, 4.846, 12.5], [9.24, 8.052, 12.561], [1.252, 5.6, 10.618], [0.996, 4.96, 9.15], [1.123, 0.245, 14.734], [8.108, 5.665, 12.602], [4.187, 0.811, 5.785], [7.568, 8.087, 5.887], [6.368, 3.982, 7.964], [7.666, 4.291, 5.688], [3.924, 8.662, 11.735], [9.73, 7.758, 7.368], [5.59, 0.418, 11.533], [4.166, 2.169, 7.979], [7.724, 1.466, 13.215], [9.373, 4.705, 7.622], [8.617, 2.172, 12.03], [4.725, 9.894, 12.421], [9.111, 9.158, 13.772], [4.89, 8.663, 6.24], [0.071, 9.904, 13.853], [9.51, 6.411, 12.703], [5.709, 5.886, 9.695], [10.294, 6.114, 14.097], [6.842, 10.209, 10.729], [3.679, 10.112, 8.079], [10.27, 10.38, 7.096], [7.428, 0.092, 9.253], [9.988, 9.17, 8.109], [6.169, 7.696, 6.696], [6.127, 0.39, 8.261], [5.162, 7.377, 9.289], [3.777, 3.894, 11.569], [9.416, 6.224, 5.338], [9.2, 7.764, 5.833], [9.706, 3.406, 9.985], [2.394, 4.729, 11.316], [2.524, 4.146, 14.285], [6.202, 1.484, 12.596], [2.248, 8.323, 9.493], [8.571, 9.499, 8.787], [10.389, 3.931, 8.635], [5.208, 8.049, 10.768], [8.146, 1.522, 9.446], [7.112, 3.751, 10.444], [3.623, 7.588, 8.755], [8.098, 10.399, 13.442], [9.216, 4.729, 5.992], [3.746, 9.859, 6.459], [6.428, 7.874, 8.319], [5.076, 3.48, 5.83], [2.205, 9.547, 5.918], [0.645, 10.102, 5.762], [0.906, 2.618, 6.093], [0.977, 9.071, 8.73], [0.717, 1.18, 5.29], [4.521, 3.713, 10.095], [3.995, 2.358, 6.359], [5.842, 6.102, 6.398], [2.51, 2.918, 5.967], [4.596, 0.791, 8.742], [4.635, 0.954, 10.324], [0.59, 2.769, 7.713], [10.373, 3.712, 5.416], [2.877, 9.279, 10.642], [10.183, 8.895, 5.067], [3.466, 7.479, 12.634], [3.514, 2.474, 12.234], [1.621, 7.112, 10.294], [9.961, 4.689, 21.768], [6.488, 0.525, 17.997], [8.296, 4.69, 18.19], [2.827, 6.161, 18.06], [1.212, 0.554, 22.061], [6.461, 8.462, 23.158], [2.957, 3.216, 23.16], [6.461, 9.936, 21.768], [4.9, 3.322, 19.29], [9.974, 2.197, 19.456], [6.46, 1.964, 21.575], [1.206, 0.826, 19.918], [2.792, 8.819, 17.768], [4.709, 1.919, 23.533], [1.211, 1.924, 23.533], [4.723, 0.849, 19.895], [6.516, 2.084, 19.384], [9.961, 3.218, 23.16], [2.962, 9.939, 21.774], [9.945, 7.414, 19.502], [6.458, 3.215, 23.16], [8.266, 6.039, 19.908], [1.211, 7.172, 23.534], [9.964, 8.467, 23.162], [4.68, 10.081, 18.133], [2.961, 1.966, 21.575], [4.767, 8.576, 19.453], [4.71, 0.552, 22.06], [4.708, 5.801, 22.053], [8.249, 9.915, 18.323], [6.464, 7.213, 21.571], [4.671, 6.098, 19.864], [8.207, 1.92, 23.531], [1.134, 10.081, 18.32], [2.902, 3.638, 17.824], [3.038, 2.252, 19.404], [8.212, 7.17, 23.527], [1.21, 5.806, 22.057], [6.517, 7.336, 19.445], [1.207, 4.366, 23.586], [9.788, 6.181, 17.864], [1.246, 3.289, 19.695], [2.71, 10.426, 14.404], [4.709, 4.361, 23.581], [1.208, 4.764, 18.224], [1.101, 6.059, 19.894], [9.967, 1.969, 21.576], [2.962, 8.465, 23.16], [1.019, 1.834, 14.753], [8.178, 3.322, 19.703], [8.765, 8.342, 15.132], [9.902, 0.75, 18.011], [8.209, 4.362, 23.582], [1.202, 8.613, 19.742], [9.963, 9.939, 21.773], [7.831, 4.855, 15.91], [0.99, 5.233, 16.265], [6.46, 4.686, 21.768], [2.946, 7.511, 19.484], [8.223, 8.598, 19.818], [4.712, 7.168, 23.527], [2.96, 7.216, 21.573], [9.971, 7.218, 21.574], [2.977, 0.815, 17.98], [8.21, 5.801, 22.056], [9.987, 8.734, 17.864], [2.958, 4.689, 21.771], [8.21, 0.551, 22.06], [4.713, 9.609, 23.585], [8.209, 9.611, 23.586], [1.213, 9.615, 23.59], [4.484, 4.992, 18.034], [2.96, 9.16, 15.821], [6.183, 6.368, 12.19], [10.0, 3.562, 17.889], [5.763, 7.022, 14.094], [8.211, 0.773, 19.91], [4.613, 9.602, 16.133], [6.735, 6.906, 15.946], [10.674, 7.28, 15.986], [4.816, 5.754, 16.229], [5.303, 3.022, 15.245], [3.503, 2.24, 14.309], [6.519, 5.806, 18.098], [3.678, 6.046, 14.352], [7.924, 2.324, 14.585], [7.047, 3.051, 17.485], [6.917, 3.318, 15.72], [1.176, 9.921, 16.177], [0.482, 4.027, 14.675], [-0.045, 5.733, 11.556], [2.33, 7.634, 15.294], [6.85, 8.428, 17.687]]}, "notes_on_the_results": {"known_limit": "Where our DFT code holds a lanthanide's 4f shell in the core, it uses pslibrary's PAW files with an added f projector. That projector was set by agreement with VASP, so a repeat in VASP isn't wholly independent. "}, "run_times": ["melt and quench of 2 cells with the learned potential PET-MAD, 64 runs (165 atoms): 2,456 to 5,057 s each on 4 vCPUs (AMD EPYC, Intel Xeon).", "r²SCAN relaxation in our DFT code, 128 runs (165 atoms): 150 to 1,393 s each on 16 vCPUs (AMD EPYC, Intel Xeon).", "HSE06 single point in our DFT code, 3 runs (165 atoms): 461 to 1,679 s each on 16 vCPUs (AMD EPYC, Intel Xeon)."]}